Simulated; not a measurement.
{"property": "adsorption energy beyond DFT", "adsorbate": "TiCl4", "adsorbate_name": "titanium tetrachloride", "adsorbate_formula": "Cl4Ti", "surface": "bare Al(111)", "series": ["Adsorption of compounds of Ti on bare Al(111), changing the ligands", "Adsorption of the compounds MCl4 on bare Al(111), changing the central atom M", "Adsorption of TiCl4 on the close-packed faces of bare metals, changing the metal"], "definition": "The energy of the slab with one adsorbate, less those of the relaxed clean slab and the free adsorbate, so that a negative one means binding. It has no zero-point, thermal or spin–orbit term.", "slab": "The slab was cut from the bulk crystal, with 4 atomic layers. The lowest 2 are held at the bulk's places. Its cell has 64 Al, and one adsorbate on one side, which is 0.91 per nm².", "structures": "A value beyond DFT is from single points on r²SCAN+rVV10's lattice and structures, and not at its own minimum. The structure with the adsorbate is the lowest found in which it stays whole, from poses that learned potentials proposed. Its Ti is bonded to 4 Al of the surface; 2 of its Cl are each bonded to 1 Al of the surface.", "methods": {"RPA": "Exact exchange and the RPA's correlation on PBEsol's orbitals, with PAW, cutoffs of 570 eV for the orbitals and 200 eV for the response, and the DFT code's own corrections for that cutoff and for the mesh. It takes the whole slab, without spin, in a cell 22 Å high, with a shifted 2×2 mesh, and the free adsorbate in a box. The slab has Fermi–Dirac smearing of 0.1 eV.", "the functionals": "Plane-wave PAW DFT, with a dipole correction and Gaussian smearing of 0.2 eV, extrapolated to none. r²SCAN+rVV10 relaxed the slabs at a cutoff of 570 eV with a shifted 2×2 mesh, and their energies are single points with a Γ-centred 3×3 mesh. rev-vdW-DF2 and vdW-DF2 each relaxed the lowest structure and its references again, with no search of its own (so a looser form may be lower in it) and with the slab scaled to its own lattice, at 510 eV (570 for vdW-DF2). The free adsorbate is in a box, at Γ with 0.01 eV of smearing. The DFT code's cutoffs are the middle of a smooth edge, and its single points have its search for lower electronic states. The slab's runs have no spin, and that with the adsorbate was tested for a magnetic state."}, "known_errors": {"beyond DFT": "This sort of face and adsorbate is unchecked against measurements. Against 16 measured energies of NH₃ and small organic molecules on Cu, Ag, Au and Pt, RPA erred by 0.12 eV (18%) on average, and missed our marks for changes between like cases; r²SCAN+rVV10 erred by 0.22 eV (31%) in the same cases. In tests of convergence alone, a finer mesh or a higher response cutoff moved the RPA by 0.01 eV (1%) on average.", "the functionals": "Against 16 measured energies of NH₃ and small organic molecules on Cu, Ag, Au and Pt, r²SCAN+rVV10 failed our check. It missed them by 0.22 eV on average (31% of their mean), always binding too strongly, and changes between like cases by 0.22 eV (42%). The other methods' errors in the energies were 11% in rev-vdW-DF2, 34% in vdW-DF2 and 55% in RPBE (4 cases). None of those adsorbates had Cl or Ti. Against the RPA on its own structures, on Cu, Ru, Mo and TiN, r²SCAN+rVV10 bound molecules more strongly by 0.42 eV on average (44%, in 38 cases), and atoms and radicals by 0.45 eV (12%, in 17). rev-vdW-DF2 did so by 21% and 13%. In 70 random cases, two searches that were at least as thorough as this one differed by over 0.05 eV in five (by up to 1.2 eV, or about 50%), and in a sixth only one of them found a minimum with the molecule whole. So a lower structure is missed in a few per cent or more. In 25 cases, 1.3 to 2 times the area moved the energy by 0.02 eV on average (1%), and 0.19 at most. On ten metallic faces two more held layers moved CO's and O's energies by 0.06 eV on average (2%), and by 0.13 at most."}, "adsorption_energy_eV": {"RPA": -1.3, "r²SCAN+rVV10": -1.13, "rev-vdW-DF2": -1.24, "vdW-DF2": -0.75}, "agreement": "All the methods agree on the sign.", "structure": {"about": "In Å, from the slab's nearest atom, with z along the outward normal.", "cell_ang": [[11.281, 0.0, 0.0], [-5.641, 9.77, 0.0], [0.0, 0.0, 28.0]], "adsorbate": ["Ti -0.02 2.42 1.91", "Cl -0.05 4.88 2.25", "Cl 0.03 -0.04 2.29", "Cl 2.17 2.46 2.65", "Cl -2.19 2.39 2.66"], "nearest_atoms_of_the_slab": ["Al 0.00 0.00 0.00", "Al -0.03 4.75 -0.04", "Al 1.45 2.38 -0.38", "Al -1.49 2.38 -0.39", "Al 4.25 2.36 -0.37", "Al -4.27 2.37 -0.36", "Al -1.43 7.24 -0.39", "Al 1.39 7.24 -0.39", "Al 1.39 -2.48 -0.37", "Al -2.88 4.84 -0.39", "Al 2.84 -0.08 -0.39", "Al -1.42 -2.48 -0.37"]}, "run_times": ["the RPA on PBEsol's orbitals, in the DFT code (69 atoms): 163 s on one H100.", "the RPA on PBEsol's orbitals, in the DFT code (64 atoms): 109 s on one H200.", "the RPA on PBEsol's orbitals, for the free adsorbate, in the DFT code (5 atoms): 21 s on one H200."]}